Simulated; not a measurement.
{"formula": "In2O3", "space_group": "Ia-3", "property": "surface energy and band edges", "of": {"face": "(2 0 1)", "termination": "half a plane of O, with O (out of InO2) at 0.24 Å, In at 0.42 Å, InO (out of InO2) at 0.87 Å, half a plane of O at 1.14 Å and O at 1.27 Å beneath it as cut"}, "method": {"name": "r²SCAN on a slab", "program": "dft", "known_error": "In our r²SCAN tests on ten faces, ionisation energies were 0.8 eV too low on average and up to 1.7 (MgO and ZnO), and seven faces' affinities 0.4 eV off on average and up to 1.2; the surface energy is untested."}, "notes": ["The band edges are the crystal's own, and leave out the face's states in the gap.", "The cut isn't flat, but goes round some atoms.", "The cut breaks 19.1 In–O (2.14 to 2.23 Å) bonds per nm², for the two new faces together.", "The slab is bare and stoichiometric. A learned potential (PET-OMat) chose its cut and starting positions, from which r²SCAN relaxed it, with its middle held. A reconstruction may have been missed.", "The remaining notes are on the crystal's structure and ground state.", "The gap of an oxide of Zn, Cd, In or tetravalent Sn in r²SCAN is often half the real one."], "structure": {"cell": {"a": 10.158}, "sites": [["In", "8a", 0, 0, 0], ["In", "24d", 0.2839, 0, 0.25], ["O", "48e", 0.0954, 0.1401, 0.6321]], "relaxed_in": "r²SCAN", "starting_structure": "a measured one from the Crystallography Open Database", "slab": {"atoms": 320, "thickness_A": 18.2, "surface_cell": {"a": 10.16, "b": 22.71, "gamma": 90.0}}}, "values": {"surface_energy_J_per_m2": 1.5, "ionisation_energy_eV": 7.08, "electron_affinity_eV": 5.43, "gap_at_face_eV": 1.21, "filled_surface_states_above_valence_top_eV": 0.44, "tensile_surface_stress_averaged_over_directions_N_per_m": -0.1, "outer_atoms_move_out_from_slab_middle_A": {"O": -0.16}}, "measured": ["The measured ionisation energy is about 7 eV, on the (111) face, by photoelectron spectroscopy, on an epitaxial film (Hohmann et al., Journal of Physics: Condensed Matter, 2011).", "The measured electron affinity is 4.18 eV, on the (111) face, at room temperature, by photoemission, on a single crystal (Nazarzahdemoafi et al., arXiv:1510.08391, 2015).", "A measured value depends on the face, and on how clean and flat the surface was.", "Measured on In2O3 (Ia-3): electron affinity 4.5 eV.", "Measured on In2O3 (Ia-3): electron affinity 4.3 eV.", "Measured on In2O3 (Ia-3): ionisation energy 8.15 eV."], "ground_state": {"method": "r²SCAN", "program": "dft", "energy_above_hull_meV_per_atom": 0, "magnetic_order": "none"}, "notes_on_the_results": {"notes": ["A calculation of the band edges in HSE06 failed."]}, "run_times": {"this_property": ["The learned potential PET-OMat, first guess at the structure, which DFT may not use (40 atoms): 11 s on 4 vCPUs (AMD EPYC).", "The learned potential PET-OMat, screening and relaxations of candidate slabs, 5 runs: from 9 s (at most 128 atoms) to 5.2 min (at most 200 atoms, 5 faces) on 16 vCPUs, summing to 15 min.", "r²SCAN relaxation in a fixed cell, 5 runs (cell with vacuum, 4 steps): from 3.0 min (80 atoms, 4 k-points) to 58 min (200 atoms, 2 k-points) on 16 vCPUs, summing to 1.9 h.", "r²SCAN relaxation in a fixed cell (320 atoms, 2 k-points, cell with vacuum, 4 steps): 70 min on 32 vCPUs (AMD EPYC).", "r²SCAN single point, 11 runs: from 13 s (40 atoms, 22 k-points) to 11 min (240 atoms, 4 k-points, cell with vacuum) on 16 vCPUs, summing to 34 min.", "r²SCAN single point (40 atoms, 36 k-points): 39 s on 4 vCPUs (AMD EPYC).", "r²SCAN single point (320 atoms, 2 k-points, cell with vacuum): 17 min on 32 vCPUs (AMD EPYC).", "r²SCAN single point with band energies, 2 runs (cell with vacuum): 5.0 min (240 atoms, 4 k-points, bands at 6 k-points) and 68 min (320 atoms, 2 k-points, bands at 9 k-points) on 32 vCPUs (AMD EPYC).", "r²SCAN single point with band energies (40 atoms, 3×3×3 k-mesh, bands at 1 k-point): 13 s on 4 vCPUs (AMD EPYC).", "r²SCAN single point with band energies (120 atoms, 9 k-points, bands at 20 k-points, cell with vacuum): 28 min on 16 vCPUs (Intel Xeon).", "HSE06 single point with band energies (40 atoms, 3×3×3 k-mesh, bands at 1 k-point): 1.7 min on 32 vCPUs (AMD EPYC).", "HSE06 single point, 2 runs (cell with vacuum): 10 min (160 atoms, 1 k-point) and 31 min (80 atoms, 4 k-points) on 16 vCPUs (AMD EPYC).", "HSE06 single point, out of memory (200 atoms, 2 k-points, cell with vacuum): 62 s on 16 vCPUs (AMD EPYC).", "Together these used 148 vCPU-hours.", "These runs were for 3 cuts of its faces together."]}}